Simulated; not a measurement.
{"material": "amorphous Hf₀.₉B₀.₁O₁.₉₅ on GaN", "family": "amorphous insulators on GaN and silicon carbide", "design": {"channel": "GaN", "host": "Hf", "guest": "B", "share": 0.1, "nitrogen": 0}, "what": "one periodic stack of amorphous Hf₀.₉B₀.₁O₁.₉₅ and GaN(0001), with two interfaces", "formula": "Ga120Hf33B4H18N120O81", "method": "Quenched from the melt with the learned potential PET-MAD, and partly relaxed in r²SCAN with the channel's inner planes held. The barriers use this stack's line-up, HSE06 edges for the channel, and dielectric-dependent PBE0 edges for the vibrating glass. The channel is two mirrored halves, whose backs are capped with hydrogen and face each other across a gap.", "check_against_measurements": {"summary": "Barriers for holes were compared with 18 photoemission values from three groups, mostly of simple oxides on GaN. A change of insulator within one group's values was 0.63 eV off, against 1.03 eV for predicting no change, but among the metal oxides alone it was hardly better than predicting no change. Barriers for electrons failed the same check (1.6 eV off, no better than no change), and oxynitrides, the interface's own dipole and the other properties are unchecked.", "properties": {"barrier for holes": {"bar": "missed, with an error in a change of 0.63 eV, where 0.5 was allowed and predicting no change gives 1.03", "least_change_taken_as_resolved": "0.65 eV"}}, "failed": {"barrier for electrons": "an error in a change of 1.63 eV, against a bar of 0.50 and 1.60 for predicting no change"}}, "known_limit": "Against 12 measured cases on GaN and SiC, ten of this method's conduction edges were within about 0.8 eV, as often high as low. MgO's was about 3 eV too low, and that of an oxide of Al and Ti 1.5 eV too high. So a change in the barrier for electrons between insulators was no better than predicting none.", "caveats": ["By our own rule, a cell is partly crystallised if its cations' strongest Bragg peak is over half a perfect crystal's. Glassy ones have 0.15 to 0.4 of it, and some lie between.", "The hybrid's gaps of these glasses can miss those of real films by about 2 eV either way. Silica's is 9.9 eV against a measured 8.9 (Afanas'ev and Stesmans, 2000), and MgO's barriers on GaN are 2.3 eV for holes and 0.1 for electrons, against a measured 1.2 and 2.8 (Supardan and colleagues, 2019)."], "against_photoemission": "This very pair wasn't compared. In the check's HfO₂ on GaN, the barrier for holes is 0.31 eV above the median of 2 series of measurements (whose values span 1.3 eV). This design may miss by another amount.", "quench_ps": 13.8, "partly_crystallised": false, "strongest_bragg_peak_of_the_cations": 0.435, "barriers_ev": {"electrons": 2.139, "holes": 0.982}, "r2scan_gap_at_one_k_point_ev": 2.261, "largest_force_left_ev_angstrom": 0.078, "structure_from_learned_potential": {"lattice_angstrom": [[9.567, 5.524, 0.0], [-9.567, 5.524, 0.0], [0.0, 0.0, 46.487]], "sites_fractional": [["Ga", 0.9968, 0.4972, 0.6023], ["Ga", 0.1657, 0.8304, 0.6067], ["Ga", 0.001, 0.0002, 0.6049], ["Ga", 0.1659, 0.3312, 0.6018], ["Ga", 0.3329, 0.6668, 0.6032], ["Ga", 0.3302, 0.1621, 0.6048], ["Ga", 0.5024, 0.4996, 0.5966], ["Ga", 0.6642, 0.8301, 0.6054], ["Ga", 0.5006, 0.9962, 0.6061], ["Ga", 0.67, 0.328, 0.6044], ["Ga", 0.8335, 0.6624, 0.6035], ["Ga", 0.8335, 0.1653, 0.6017], ["N", 0.1657, 0.666, 0.5901], ["N", 0.3341, 0.9956, 0.5913], ["N", 0.1665, 0.1642, 0.5892], ["N", 0.3349, 0.5005, 0.5897], ["N", 0.4996, 0.8318, 0.59], ["N", 0.5011, 0.33, 0.5912], ["N", 0.6682, 0.6674, 0.5894], ["N", 0.8322, 0.9951, 0.5906], ["N", 0.6636, 0.1608, 0.5896], ["N", 0.83, 0.4949, 0.5886], ["N", 0.0006, 0.8329, 0.5912], ["N", 0.9993, 0.3326, 0.5885], ["Ga", 0.1664, 0.6674, 0.5481], ["Ga", 0.3335, 0.9983, 0.5489], ["Ga", 0.1664, 0.1655, 0.5477], ["Ga", 0.3322, 0.5005, 0.5468], ["Ga", 0.5004, 0.834, 0.5482], ["Ga", 0.5001, 0.3307, 0.5476], ["Ga", 0.6688, 0.669, 0.5471], ["Ga", 0.8335, 0.9988, 0.5482], ["Ga", 0.6656, 0.1652, 0.5478], ["Ga", 0.8328, 0.4991, 0.5474], ["Ga", 0.0011, 0.8339, 0.5486], ["Ga", 0.9995, 0.3335, 0.5471], ["N", 0.0, 0.5, 0.5339], ["N", 0.1667, 0.8333, 0.5339], ["N", 0.0, 0.0, 0.5339], ["N", 0.1667, 0.3333, 0.5339], ["N", 0.3333, 0.6667, 0.5339], ["N", 0.3333, 0.1667, 0.5339], ["N", 0.5, 0.5, 0.5339], ["N", 0.6667, 0.8333, 0.5339], ["N", 0.5, 0.0, 0.5339], ["N", 0.6667, 0.3333, 0.5339], ["N", 0.8333, 0.6667, 0.5339], ["N", 0.8333, 0.1667, 0.5339], ["Ga", 0.0, 0.5, 0.4918], ["Ga", 0.1667, 0.8333, 0.4918], ["Ga", 0.0, 0.0, 0.4918], ["Ga", 0.1667, 0.3333, 0.4918], ["Ga", 0.3333, 0.6667, 0.4918], ["Ga", 0.3333, 0.1667, 0.4918], ["Ga", 0.5, 0.5, 0.4918], ["Ga", 0.6667, 0.8333, 0.4918], ["Ga", 0.5, 0.0, 0.4918], ["Ga", 0.6667, 0.3333, 0.4918], ["Ga", 0.8333, 0.6667, 0.4918], ["Ga", 0.8333, 0.1667, 0.4918], ["N", 0.1667, 0.6667, 0.4781], ["N", 0.3333, 1.0, 0.4781], ["N", 0.1667, 0.1667, 0.4781], ["N", 0.3333, 0.5, 0.4781], ["N", 0.5, 0.8333, 0.4781], ["N", 0.5, 0.3333, 0.4781], ["N", 0.6667, 0.6667, 0.4781], ["N", 0.8333, 1.0, 0.4781], ["N", 0.6667, 0.1667, 0.4781], ["N", 0.8333, 0.5, 0.4781], ["N", 0.0, 0.8333, 0.4781], ["N", 1.0, 0.3333, 0.4781], ["Ga", 0.1667, 0.6667, 0.436], ["Ga", 0.3333, 1.0, 0.436], ["Ga", 0.1667, 0.1667, 0.436], ["Ga", 0.3333, 0.5, 0.436], ["Ga", 0.5, 0.8333, 0.436], ["Ga", 0.5, 0.3333, 0.436], ["Ga", 0.6667, 0.6667, 0.436], ["Ga", 0.8333, 1.0, 0.436], ["Ga", 0.6667, 0.1667, 0.436], ["Ga", 0.8333, 0.5, 0.436], ["Ga", 0.0, 0.8333, 0.436], ["Ga", 1.0, 0.3333, 0.436], ["N", 0.0, 0.5, 0.4222], ["N", 0.1667, 0.8333, 0.4222], ["N", 0.0, 0.0, 0.4222], ["N", 0.1667, 0.3333, 0.4222], ["N", 0.3333, 0.6667, 0.4222], ["N", 0.3333, 0.1667, 0.4222], ["N", 0.5, 0.5, 0.4222], ["N", 0.6667, 0.8333, 0.4222], ["N", 0.5, 0.0, 0.4222], ["N", 0.6667, 0.3333, 0.4222], ["N", 0.8333, 0.6667, 0.4222], ["N", 0.8333, 0.1667, 0.4222], ["Ga", 0.0, 0.5, 0.3801], ["Ga", 0.1667, 0.8333, 0.3801], ["Ga", 0.0, 0.0, 0.3801], ["Ga", 0.1667, 0.3333, 0.3801], ["Ga", 0.3333, 0.6667, 0.3801], ["Ga", 0.3333, 0.1667, 0.3801], ["Ga", 0.5, 0.5, 0.3801], ["Ga", 0.6667, 0.8333, 0.3801], ["Ga", 0.5, 0.0, 0.3801], ["Ga", 0.6667, 0.3333, 0.3801], ["Ga", 0.8333, 0.6667, 0.3801], ["Ga", 0.8333, 0.1667, 0.3801], ["N", 0.1667, 0.6667, 0.3663], ["N", 0.3333, 1.0, 0.3663], ["N", 0.1667, 0.1667, 0.3663], ["N", 0.3333, 0.5, 0.3663], ["N", 0.5, 0.8333, 0.3663], ["N", 0.5, 0.3333, 0.3663], ["N", 0.6667, 0.6667, 0.3663], ["N", 0.8333, 1.0, 0.3663], ["N", 0.6667, 0.1667, 0.3663], ["N", 0.8333, 0.5, 0.3663], ["N", 0.0, 0.8333, 0.3663], ["N", 1.0, 0.3333, 0.3663], ["H", 0.3333, 1.0, 0.3444], ["H", 0.1667, 0.1667, 0.3444], ["H", 0.3333, 0.5, 0.3444], ["H", 0.5, 0.8333, 0.3444], ["H", 0.6667, 0.6667, 0.3444], ["H", 0.6667, 0.1667, 0.3444], ["H", 0.8333, 0.5, 0.3444], ["H", 0.0, 0.8333, 0.3444], ["H", 1.0, 0.3333, 0.3444], ["Ga", 0.0012, 0.5049, 0.9993], ["Ga", 0.1666, 0.8357, 0.9995], ["Ga", 0.0016, 0.0028, 0.0014], ["Ga", 0.1672, 0.3341, 0.0011], ["Ga", 0.33, 0.6676, 0.0004], ["Ga", 0.3333, 0.1656, 0.9984], ["Ga", 0.497, 0.5013, 0.0011], ["Ga", 0.6675, 0.8341, 0.0015], ["Ga", 0.4985, 0.0002, 0.0007], ["Ga", 0.6677, 0.3335, 0.0017], ["Ga", 0.8306, 0.6654, 0.0022], ["Ga", 0.8322, 0.1661, 0.0], ["N", 0.1657, 0.6687, 0.0142], ["N", 0.3323, 0.0014, 0.0138], ["N", 0.1686, 0.1688, 0.0143], ["N", 0.3305, 0.5014, 0.0144], ["N", 0.4988, 0.8321, 0.0133], ["N", 0.4992, 0.3339, 0.0129], ["N", 0.6643, 0.6663, 0.015], ["N", 0.8339, 0.0016, 0.0144], ["N", 0.6674, 0.1667, 0.0147], ["N", 0.8342, 0.5003, 0.0147], ["N", 0.9984, 0.8341, 0.0135], ["N", 0.9994, 0.3353, 0.0124], ["Ga", 0.1664, 0.6669, 0.0558], ["Ga", 0.3331, 0.0004, 0.0556], ["Ga", 0.1676, 0.1671, 0.056], ["Ga", 0.333, 0.5004, 0.0562], ["Ga", 0.4996, 0.833, 0.0558], ["Ga", 0.4994, 0.3329, 0.0555], ["Ga", 0.6663, 0.6666, 0.0565], ["Ga", 0.8336, 0.0005, 0.0562], ["Ga", 0.667, 0.1665, 0.0562], ["Ga", 0.8339, 0.4999, 0.0563], ["Ga", 0.0004, 0.8336, 0.0558], ["Ga", 0.9998, 0.3338, 0.0554], ["N", 0.0, 0.5, 0.0696], ["N", 0.1667, 0.8333, 0.0696], ["N", 0.0, 0.0, 0.0696], ["N", 0.1667, 0.3333, 0.0696], ["N", 0.3333, 0.6667, 0.0696], ["N", 0.3333, 0.1667, 0.0696], ["N", 0.5, 0.5, 0.0696], ["N", 0.6667, 0.8333, 0.0696], ["N", 0.5, 0.0, 0.0696], ["N", 0.6667, 0.3333, 0.0696], ["N", 0.8333, 0.6667, 0.0696], ["N", 0.8333, 0.1667, 0.0696], ["Ga", 0.0, 0.5, 0.1117], ["Ga", 0.1667, 0.8333, 0.1117], ["Ga", 0.0, 0.0, 0.1117], ["Ga", 0.1667, 0.3333, 0.1117], ["Ga", 0.3333, 0.6667, 0.1117], ["Ga", 0.3333, 0.1667, 0.1117], ["Ga", 0.5, 0.5, 0.1117], ["Ga", 0.6667, 0.8333, 0.1117], ["Ga", 0.5, 0.0, 0.1117], ["Ga", 0.6667, 0.3333, 0.1117], ["Ga", 0.8333, 0.6667, 0.1117], ["Ga", 0.8333, 0.1667, 0.1117], ["N", 0.1667, 0.6667, 0.1255], ["N", 0.3333, 1.0, 0.1255], ["N", 0.1667, 0.1667, 0.1255], ["N", 0.3333, 0.5, 0.1255], ["N", 0.5, 0.8333, 0.1255], ["N", 0.5, 0.3333, 0.1255], ["N", 0.6667, 0.6667, 0.1255], ["N", 0.8333, 1.0, 0.1255], ["N", 0.6667, 0.1667, 0.1255], ["N", 0.8333, 0.5, 0.1255], ["N", 0.0, 0.8333, 0.1255], ["N", 1.0, 0.3333, 0.1255], ["Ga", 0.1667, 0.6667, 0.1676], ["Ga", 0.3333, 1.0, 0.1676], ["Ga", 0.1667, 0.1667, 0.1676], ["Ga", 0.3333, 0.5, 0.1676], ["Ga", 0.5, 0.8333, 0.1676], ["Ga", 0.5, 0.3333, 0.1676], ["Ga", 0.6667, 0.6667, 0.1676], ["Ga", 0.8333, 1.0, 0.1676], ["Ga", 0.6667, 0.1667, 0.1676], ["Ga", 0.8333, 0.5, 0.1676], ["Ga", 0.0, 0.8333, 0.1676], ["Ga", 1.0, 0.3333, 0.1676], ["N", 0.0, 0.5, 0.1814], ["N", 0.1667, 0.8333, 0.1814], ["N", 0.0, 0.0, 0.1814], ["N", 0.1667, 0.3333, 0.1814], ["N", 0.3333, 0.6667, 0.1814], ["N", 0.3333, 0.1667, 0.1814], ["N", 0.5, 0.5, 0.1814], ["N", 0.6667, 0.8333, 0.1814], ["N", 0.5, 0.0, 0.1814], ["N", 0.6667, 0.3333, 0.1814], ["N", 0.8333, 0.6667, 0.1814], ["N", 0.8333, 0.1667, 0.1814], ["Ga", 0.0, 0.5, 0.2235], ["Ga", 0.1667, 0.8333, 0.2235], ["Ga", 0.0, 0.0, 0.2235], ["Ga", 0.1667, 0.3333, 0.2235], ["Ga", 0.3333, 0.6667, 0.2235], ["Ga", 0.3333, 0.1667, 0.2235], ["Ga", 0.5, 0.5, 0.2235], ["Ga", 0.6667, 0.8333, 0.2235], ["Ga", 0.5, 0.0, 0.2235], ["Ga", 0.6667, 0.3333, 0.2235], ["Ga", 0.8333, 0.6667, 0.2235], ["Ga", 0.8333, 0.1667, 0.2235], ["N", 0.1667, 0.6667, 0.2372], ["N", 0.3333, 1.0, 0.2372], ["N", 0.1667, 0.1667, 0.2372], ["N", 0.3333, 0.5, 0.2372], ["N", 0.5, 0.8333, 0.2372], ["N", 0.5, 0.3333, 0.2372], ["N", 0.6667, 0.6667, 0.2372], ["N", 0.8333, 1.0, 0.2372], ["N", 0.6667, 0.1667, 0.2372], ["N", 0.8333, 0.5, 0.2372], ["N", 0.0, 0.8333, 0.2372], ["N", 1.0, 0.3333, 0.2372], ["H", 0.3333, 1.0, 0.2592], ["H", 0.1667, 0.1667, 0.2592], ["H", 0.3333, 0.5, 0.2592], ["H", 0.5, 0.8333, 0.2592], ["H", 0.6667, 0.6667, 0.2592], ["H", 0.6667, 0.1667, 0.2592], ["H", 0.8333, 0.5, 0.2592], ["H", 0.0, 0.8333, 0.2592], ["H", 1.0, 0.3333, 0.2592], ["O", 0.3127, 0.1407, 0.6431], ["O", 0.0008, 0.2046, 0.7937], ["Hf", 0.4958, 0.2432, 0.719], ["O", 0.9896, 0.6404, 0.9081], ["Hf", 0.8435, 0.996, 0.9357], ["O", 0.4273, 0.0956, 0.7505], ["O", 0.5259, 0.0503, 0.8046], ["Hf", 0.3149, 0.4705, 0.7125], ["O", 0.9893, 0.5105, 0.6417], ["O", 0.7917, 0.6345, 0.7541], ["Hf", 0.6588, 0.6624, 0.9376], ["O", 0.197, 0.278, 0.7376], ["O", 0.1737, 0.5192, 0.9089], ["O", 0.4859, 0.6503, 0.6981], ["Hf", 0.4097, 0.6962, 0.7658], ["O", 0.4532, 0.5495, 0.7507], ["O", 0.6301, 0.8017, 0.6439], ["O", 0.7738, 0.8132, 0.7234], ["O", 0.8204, 0.4502, 0.8552], ["B", 0.7539, 0.493, 0.7539], ["Hf", 0.0259, 0.5226, 0.7354], ["O", 0.7057, 0.6542, 0.8574], ["O", 0.9593, 0.3094, 0.8762], ["O", 0.6901, 0.3308, 0.9619], ["Hf", 0.3457, 0.6666, 0.8345], ["O", 0.1713, 0.9558, 0.7613], ["Hf", 0.8856, 0.7639, 0.8751], ["O", 0.6977, 0.8341, 0.962], ["O", 0.0163, 0.0246, 0.6457], ["Hf", 0.6898, 0.139, 0.6706], ["O", 0.0102, 0.3445, 0.7583], ["O", 0.1649, 0.8297, 0.9606], ["O", 0.9859, 0.0536, 0.7356], ["O", 0.5324, 0.1282, 0.9041], ["Hf", 0.9661, 0.839, 0.7467], ["O", 0.9988, 0.5302, 0.9597], ["O", 0.3307, 0.8305, 0.9077], ["Hf", 0.1793, 0.7062, 0.9337], ["O", 0.9396, 0.9404, 0.8573], ["O", 0.0788, 0.202, 0.8488], ["Hf", 0.6277, 0.5965, 0.7237], ["O", 0.8443, 0.4467, 0.7564], ["O", 0.324, 0.6745, 0.6435], ["O", 0.0478, 0.7409, 0.8544], ["Hf", 0.8751, 0.102, 0.8645], ["O", 0.0675, 0.71, 0.7448], ["B", 0.153, 0.8242, 0.8348], ["O", 0.1856, 0.3386, 0.9601], ["O", 0.6601, 0.2582, 0.6985], ["Hf", 0.0166, 0.1939, 0.6641], ["O", 0.6142, 0.4107, 0.7476], ["Hf", 0.3323, 0.9826, 0.7879], ["Hf", 0.5368, 0.5096, 0.8756], ["Hf", 0.0382, 0.0448, 0.8139], ["O", 0.3129, 0.1662, 0.9593], ["O", 0.4876, 0.7965, 0.8618], ["O", 0.2794, 0.3398, 0.9067], ["Hf", 0.6566, 0.1576, 0.9388], ["O", 0.2877, 0.5373, 0.7977], ["O", 0.6889, 0.0018, 0.9122], ["B", 0.1028, 0.1569, 0.7229], ["O", 0.3021, 0.6522, 0.96], ["O", 0.7942, 0.6313, 0.9629], ["O", 0.8634, 0.1535, 0.6961], ["Hf", 0.6637, 0.2769, 0.8732], ["O", 0.9307, 0.904, 0.7853], ["O", 0.8093, 0.6282, 0.6413], ["O", 0.6123, 0.9607, 0.6978], ["O", 0.2897, 0.772, 0.6969], ["Hf", 0.9924, 0.5119, 0.875], ["O", 0.1565, 0.825, 0.6474], ["Hf", 0.1746, 0.1814, 0.9371], ["O", 0.8083, 0.026, 0.825], ["O", 0.33, 0.8307, 0.7646], ["O", 0.6872, 0.5315, 0.9108], ["O", 0.8231, 0.8209, 0.9128], ["O", 0.257, 0.7967, 0.8263], ["O", 0.1678, 0.9457, 0.8222], ["O", 0.7127, 0.5409, 0.695], ["Hf", 0.1755, 0.9992, 0.6687], ["O", 0.5279, 0.9899, 0.6463], ["B", 0.9269, 0.2224, 0.7718], ["O", 0.5013, 0.7768, 0.8051], ["Hf", 0.1516, 0.6226, 0.6687], ["O", 0.1326, 0.1555, 0.6942], ["O", 0.1572, 0.3352, 0.6403], ["Hf", 0.1728, 0.3727, 0.8727], ["O", 0.486, 0.5294, 0.962], ["Hf", 0.1959, 0.3467, 0.7786], ["O", 0.4373, 0.3834, 0.7071], ["O", 0.3423, 0.0648, 0.6976], ["Hf", 0.6506, 0.9786, 0.7968], ["Hf", 0.4939, 0.7992, 0.6701], ["O", 0.7949, 0.1195, 0.7647], ["O", 0.9722, 0.5438, 0.6954], ["Hf", 0.8298, 0.5015, 0.937], ["Hf", 0.8072, 0.4901, 0.6665], ["O", 0.0097, 0.0323, 0.9615], ["O", 0.6038, 0.8741, 0.7566], ["O", 0.9966, 0.117, 0.9079], ["O", 0.5215, 0.3315, 0.8662], ["O", 0.7894, 0.3438, 0.9094], ["O", 0.5135, 0.0177, 0.9622], ["O", 0.1592, 0.4598, 0.6886], ["O", 0.497, 0.6169, 0.9098], ["O", 0.2324, 0.5576, 0.7422], ["O", 0.6899, 0.3084, 0.6438], ["Hf", 0.2578, 0.8983, 0.7263], ["Hf", 0.3209, 0.5127, 0.9343], ["O", 0.2238, 0.2056, 0.7982], ["O", 0.8436, 0.1666, 0.6416], ["O", 0.8189, 0.1444, 0.9597], ["O", 0.1516, 0.5319, 0.8515], ["Hf", 0.5143, 0.9407, 0.8886], ["Hf", 0.7662, 0.9892, 0.727], ["O", 0.368, 0.5008, 0.8553], ["O", 0.6796, 0.1084, 0.8618], ["O", 0.0819, 0.8839, 0.7069]]}, "structure_after_r2scan": {"lattice_angstrom": [[9.567, 5.524, 0.0], [-9.567, 5.524, 0.0], [0.0, 0.0, 46.487]], "sites_fractional": [["Ga", 0.9997, 0.4998, 0.6025], ["Ga", 0.1681, 0.8331, 0.6066], ["Ga", 0.0036, 0.0029, 0.6052], ["Ga", 0.1683, 0.3331, 0.6014], ["Ga", 0.335, 0.6687, 0.6032], ["Ga", 0.3329, 0.1642, 0.6045], ["Ga", 0.5045, 0.5012, 0.5973], ["Ga", 0.6661, 0.8315, 0.6052], ["Ga", 0.5037, 0.9986, 0.6059], ["Ga", 0.6734, 0.3307, 0.6042], ["Ga", 0.8354, 0.6637, 0.6035], ["Ga", 0.8361, 0.1673, 0.6018], ["N", 0.1682, 0.6684, 0.59], ["N", 0.3367, 0.9976, 0.5911], ["N", 0.1686, 0.1658, 0.589], ["N", 0.3375, 0.5028, 0.5894], ["N", 0.5014, 0.8335, 0.5899], ["N", 0.5038, 0.3322, 0.591], ["N", 0.6702, 0.6686, 0.5894], ["N", 0.8346, 0.9971, 0.5907], ["N", 0.6666, 0.1628, 0.5896], ["N", 0.8332, 0.4971, 0.5885], ["N", 0.0025, 0.835, 0.5913], ["N", 0.0012, 0.3347, 0.5885], ["Ga", 0.1667, 0.6678, 0.5482], ["Ga", 0.3339, 0.9986, 0.5489], ["Ga", 0.1665, 0.1656, 0.5477], ["Ga", 0.3327, 0.5009, 0.547], ["Ga", 0.5005, 0.8343, 0.5483], ["Ga", 0.5005, 0.3312, 0.5477], ["Ga", 0.669, 0.669, 0.5473], ["Ga", 0.8339, 0.9992, 0.5484], ["Ga", 0.6659, 0.1654, 0.5479], ["Ga", 0.8332, 0.4994, 0.5475], ["Ga", 0.0013, 0.8343, 0.5488], ["Ga", 0.9996, 0.3338, 0.5472], ["N", 0.0, 0.5, 0.5339], ["N", 0.1667, 0.8333, 0.5339], ["N", 0.0, 0.0, 0.5339], ["N", 0.1667, 0.3333, 0.5339], ["N", 0.3333, 0.6667, 0.5339], ["N", 0.3333, 0.1667, 0.5339], ["N", 0.5, 0.5, 0.5339], ["N", 0.6667, 0.8333, 0.5339], ["N", 0.5, 0.0, 0.5339], ["N", 0.6667, 0.3333, 0.5339], ["N", 0.8333, 0.6667, 0.5339], ["N", 0.8333, 0.1667, 0.5339], ["Ga", 0.0, 0.5, 0.4918], ["Ga", 0.1667, 0.8333, 0.4918], ["Ga", 0.0, 0.0, 0.4918], ["Ga", 0.1667, 0.3333, 0.4918], ["Ga", 0.3333, 0.6667, 0.4918], ["Ga", 0.3333, 0.1667, 0.4918], ["Ga", 0.5, 0.5, 0.4918], ["Ga", 0.6667, 0.8333, 0.4918], ["Ga", 0.5, 0.0, 0.4918], ["Ga", 0.6667, 0.3333, 0.4918], ["Ga", 0.8333, 0.6667, 0.4918], ["Ga", 0.8333, 0.1667, 0.4918], ["N", 0.1667, 0.6667, 0.4781], ["N", 0.3333, 1.0, 0.4781], ["N", 0.1667, 0.1667, 0.4781], ["N", 0.3333, 0.5, 0.4781], ["N", 0.5, 0.8333, 0.4781], ["N", 0.5, 0.3333, 0.4781], ["N", 0.6667, 0.6667, 0.4781], ["N", 0.8333, 1.0, 0.4781], ["N", 0.6667, 0.1667, 0.4781], ["N", 0.8333, 0.5, 0.4781], ["N", 0.0, 0.8333, 0.4781], ["N", 1.0, 0.3333, 0.4781], ["Ga", 0.1667, 0.6667, 0.436], ["Ga", 0.3333, 1.0, 0.436], ["Ga", 0.1667, 0.1667, 0.436], ["Ga", 0.3333, 0.5, 0.436], ["Ga", 0.5, 0.8333, 0.436], ["Ga", 0.5, 0.3333, 0.436], ["Ga", 0.6667, 0.6667, 0.436], ["Ga", 0.8333, 1.0, 0.436], ["Ga", 0.6667, 0.1667, 0.436], ["Ga", 0.8333, 0.5, 0.436], ["Ga", 0.0, 0.8333, 0.436], ["Ga", 1.0, 0.3333, 0.436], ["N", 0.0, 0.5, 0.4222], ["N", 0.1667, 0.8333, 0.4222], ["N", 0.0, 0.0, 0.4222], ["N", 0.1667, 0.3333, 0.4222], ["N", 0.3333, 0.6667, 0.4222], ["N", 0.3333, 0.1667, 0.4222], ["N", 0.5, 0.5, 0.4222], ["N", 0.6667, 0.8333, 0.4222], ["N", 0.5, 0.0, 0.4222], ["N", 0.6667, 0.3333, 0.4222], ["N", 0.8333, 0.6667, 0.4222], ["N", 0.8333, 0.1667, 0.4222], ["Ga", 0.0, 0.5, 0.3801], ["Ga", 0.1667, 0.8333, 0.3801], ["Ga", 0.0, 0.0, 0.3801], ["Ga", 0.1667, 0.3333, 0.3801], ["Ga", 0.3333, 0.6667, 0.3801], ["Ga", 0.3333, 0.1667, 0.3801], ["Ga", 0.5, 0.5, 0.3801], ["Ga", 0.6667, 0.8333, 0.3801], ["Ga", 0.5, 0.0, 0.3801], ["Ga", 0.6667, 0.3333, 0.3801], ["Ga", 0.8333, 0.6667, 0.3801], ["Ga", 0.8333, 0.1667, 0.3801], ["N", 0.1667, 0.6667, 0.3663], ["N", 0.3333, 1.0, 0.3663], ["N", 0.1667, 0.1667, 0.3663], ["N", 0.3333, 0.5, 0.3663], ["N", 0.5, 0.8333, 0.3663], ["N", 0.5, 0.3333, 0.3663], ["N", 0.6667, 0.6667, 0.3663], ["N", 0.8333, 1.0, 0.3663], ["N", 0.6667, 0.1667, 0.3663], ["N", 0.8333, 0.5, 0.3663], ["N", 0.0, 0.8333, 0.3663], ["N", 1.0, 0.3333, 0.3663], ["H", 0.3333, 1.0, 0.3444], ["H", 0.1667, 0.1667, 0.3444], ["H", 0.3333, 0.5, 0.3444], ["H", 0.5, 0.8333, 0.3444], ["H", 0.6667, 0.6667, 0.3444], ["H", 0.6667, 0.1667, 0.3444], ["H", 0.8333, 0.5, 0.3444], ["H", 0.0, 0.8333, 0.3444], ["H", 1.0, 0.3333, 0.3444], ["Ga", 0.0012, 0.5049, 0.999], ["Ga", 0.1659, 0.836, 0.9991], ["Ga", 0.9999, 0.003, 0.0009], ["Ga", 0.1662, 0.3339, 0.0006], ["Ga", 0.33, 0.6679, 0.9998], ["Ga", 0.3315, 0.1653, 0.9979], ["Ga", 0.4964, 0.5011, 0.0007], ["Ga", 0.6669, 0.8333, 0.0012], ["Ga", 0.4967, 0.0009, 0.0007], ["Ga", 0.6673, 0.334, 0.0014], ["Ga", 0.8299, 0.6648, 0.0016], ["Ga", 0.8303, 0.1657, 0.9997], ["N", 0.166, 0.6691, 0.0139], ["N", 0.3306, 0.0017, 0.0139], ["N", 0.1672, 0.1686, 0.014], ["N", 0.3301, 0.5016, 0.014], ["N", 0.4987, 0.8327, 0.0131], ["N", 0.4981, 0.3336, 0.0126], ["N", 0.6639, 0.6658, 0.0148], ["N", 0.8326, 0.0013, 0.0142], ["N", 0.6665, 0.1671, 0.0146], ["N", 0.8344, 0.5006, 0.0145], ["N", 0.9974, 0.8342, 0.0131], ["N", 0.9985, 0.3348, 0.0123], ["Ga", 0.1665, 0.6671, 0.0556], ["Ga", 0.3327, 0.0005, 0.0555], ["Ga", 0.1674, 0.1671, 0.0558], ["Ga", 0.3328, 0.5005, 0.0559], ["Ga", 0.4995, 0.8331, 0.0556], ["Ga", 0.4992, 0.3328, 0.0553], ["Ga", 0.6663, 0.6665, 0.0563], ["Ga", 0.8334, 0.0005, 0.056], ["Ga", 0.6669, 0.1666, 0.0561], ["Ga", 0.8339, 0.5, 0.0561], ["Ga", 0.0002, 0.8336, 0.0556], ["Ga", 0.9997, 0.3338, 0.0552], ["N", 0.0, 0.5, 0.0696], ["N", 0.1667, 0.8333, 0.0696], ["N", 0.0, 0.0, 0.0696], ["N", 0.1667, 0.3333, 0.0696], ["N", 0.3333, 0.6667, 0.0696], ["N", 0.3333, 0.1667, 0.0696], ["N", 0.5, 0.5, 0.0696], ["N", 0.6667, 0.8333, 0.0696], ["N", 0.5, 0.0, 0.0696], ["N", 0.6667, 0.3333, 0.0696], ["N", 0.8333, 0.6667, 0.0696], ["N", 0.8333, 0.1667, 0.0696], ["Ga", 0.0, 0.5, 0.1117], ["Ga", 0.1667, 0.8333, 0.1117], ["Ga", 0.0, 0.0, 0.1117], ["Ga", 0.1667, 0.3333, 0.1117], ["Ga", 0.3333, 0.6667, 0.1117], ["Ga", 0.3333, 0.1667, 0.1117], ["Ga", 0.5, 0.5, 0.1117], ["Ga", 0.6667, 0.8333, 0.1117], ["Ga", 0.5, 0.0, 0.1117], ["Ga", 0.6667, 0.3333, 0.1117], ["Ga", 0.8333, 0.6667, 0.1117], ["Ga", 0.8333, 0.1667, 0.1117], ["N", 0.1667, 0.6667, 0.1255], ["N", 0.3333, 1.0, 0.1255], ["N", 0.1667, 0.1667, 0.1255], ["N", 0.3333, 0.5, 0.1255], ["N", 0.5, 0.8333, 0.1255], ["N", 0.5, 0.3333, 0.1255], ["N", 0.6667, 0.6667, 0.1255], ["N", 0.8333, 1.0, 0.1255], ["N", 0.6667, 0.1667, 0.1255], ["N", 0.8333, 0.5, 0.1255], ["N", 0.0, 0.8333, 0.1255], ["N", 1.0, 0.3333, 0.1255], ["Ga", 0.1667, 0.6667, 0.1676], ["Ga", 0.3333, 1.0, 0.1676], ["Ga", 0.1667, 0.1667, 0.1676], ["Ga", 0.3333, 0.5, 0.1676], ["Ga", 0.5, 0.8333, 0.1676], ["Ga", 0.5, 0.3333, 0.1676], ["Ga", 0.6667, 0.6667, 0.1676], ["Ga", 0.8333, 1.0, 0.1676], ["Ga", 0.6667, 0.1667, 0.1676], ["Ga", 0.8333, 0.5, 0.1676], ["Ga", 0.0, 0.8333, 0.1676], ["Ga", 1.0, 0.3333, 0.1676], ["N", 0.0, 0.5, 0.1814], ["N", 0.1667, 0.8333, 0.1814], ["N", 0.0, 0.0, 0.1814], ["N", 0.1667, 0.3333, 0.1814], ["N", 0.3333, 0.6667, 0.1814], ["N", 0.3333, 0.1667, 0.1814], ["N", 0.5, 0.5, 0.1814], ["N", 0.6667, 0.8333, 0.1814], ["N", 0.5, 0.0, 0.1814], ["N", 0.6667, 0.3333, 0.1814], ["N", 0.8333, 0.6667, 0.1814], ["N", 0.8333, 0.1667, 0.1814], ["Ga", 0.0, 0.5, 0.2235], ["Ga", 0.1667, 0.8333, 0.2235], ["Ga", 0.0, 0.0, 0.2235], ["Ga", 0.1667, 0.3333, 0.2235], ["Ga", 0.3333, 0.6667, 0.2235], ["Ga", 0.3333, 0.1667, 0.2235], ["Ga", 0.5, 0.5, 0.2235], ["Ga", 0.6667, 0.8333, 0.2235], ["Ga", 0.5, 0.0, 0.2235], ["Ga", 0.6667, 0.3333, 0.2235], ["Ga", 0.8333, 0.6667, 0.2235], ["Ga", 0.8333, 0.1667, 0.2235], ["N", 0.1667, 0.6667, 0.2372], ["N", 0.3333, 1.0, 0.2372], ["N", 0.1667, 0.1667, 0.2372], ["N", 0.3333, 0.5, 0.2372], ["N", 0.5, 0.8333, 0.2372], ["N", 0.5, 0.3333, 0.2372], ["N", 0.6667, 0.6667, 0.2372], ["N", 0.8333, 1.0, 0.2372], ["N", 0.6667, 0.1667, 0.2372], ["N", 0.8333, 0.5, 0.2372], ["N", 0.0, 0.8333, 0.2372], ["N", 1.0, 0.3333, 0.2372], ["H", 0.3333, 1.0, 0.2592], ["H", 0.1667, 0.1667, 0.2592], ["H", 0.3333, 0.5, 0.2592], ["H", 0.5, 0.8333, 0.2592], ["H", 0.6667, 0.6667, 0.2592], ["H", 0.6667, 0.1667, 0.2592], ["H", 0.8333, 0.5, 0.2592], ["H", 0.0, 0.8333, 0.2592], ["H", 1.0, 0.3333, 0.2592], ["O", 0.3201, 0.1486, 0.6427], ["O", 0.0175, 0.209, 0.7934], ["Hf", 0.506, 0.2527, 0.7185], ["O", 0.9963, 0.6439, 0.9081], ["Hf", 0.8336, 0.9932, 0.9355], ["O", 0.4376, 0.1046, 0.7498], ["O", 0.5406, 0.0602, 0.8034], ["Hf", 0.3232, 0.4773, 0.7122], ["O", 0.9969, 0.5176, 0.6417], ["O", 0.802, 0.6434, 0.7537], ["Hf", 0.6606, 0.6593, 0.937], ["O", 0.2077, 0.2851, 0.7381], ["O", 0.1826, 0.5278, 0.9077], ["O", 0.4931, 0.6557, 0.6974], ["Hf", 0.4187, 0.7046, 0.7656], ["O", 0.4616, 0.5574, 0.7501], ["O", 0.6322, 0.8037, 0.6434], ["O", 0.785, 0.8221, 0.7226], ["O", 0.832, 0.4606, 0.8561], ["B", 0.764, 0.5021, 0.754], ["Hf", 0.0349, 0.5299, 0.7362], ["O", 0.7159, 0.6615, 0.8558], ["O", 0.9704, 0.3207, 0.8741], ["O", 0.6902, 0.3328, 0.9617], ["Hf", 0.3615, 0.6747, 0.8342], ["O", 0.183, 0.9641, 0.7609], ["Hf", 0.8922, 0.7669, 0.8749], ["O", 0.695, 0.8287, 0.9617], ["O", 0.0239, 0.0326, 0.6457], ["Hf", 0.6969, 0.1437, 0.6705], ["O", 0.0256, 0.3557, 0.7593], ["O", 0.1656, 0.8308, 0.9603], ["O", 0.9963, 0.0615, 0.7352], ["O", 0.5336, 0.1328, 0.9027], ["Hf", 0.9774, 0.847, 0.7466], ["O", 0.0024, 0.5299, 0.9594], ["O", 0.3279, 0.8347, 0.9061], ["Hf", 0.1848, 0.7099, 0.9334], ["O", 0.9517, 0.9437, 0.857], ["O", 0.0908, 0.2083, 0.8487], ["Hf", 0.6378, 0.6064, 0.7236], ["O", 0.8539, 0.4552, 0.757], ["O", 0.3277, 0.6788, 0.6432], ["O", 0.0598, 0.7456, 0.8543], ["Hf", 0.8886, 0.112, 0.8643], ["O", 0.0773, 0.7187, 0.744], ["B", 0.1669, 0.8308, 0.8351], ["O", 0.1825, 0.3383, 0.9598], ["O", 0.6707, 0.2708, 0.6973], ["Hf", 0.0256, 0.2035, 0.6645], ["O", 0.6248, 0.4197, 0.747], ["Hf", 0.3452, 0.9948, 0.7876], ["Hf", 0.5496, 0.5147, 0.8742], ["Hf", 0.0479, 0.0476, 0.8142], ["O", 0.3065, 0.166, 0.9589], ["O", 0.5006, 0.799, 0.8625], ["O", 0.271, 0.3355, 0.9066], ["Hf", 0.6484, 0.1561, 0.9387], ["O", 0.3009, 0.5463, 0.7971], ["O", 0.671, 0.9926, 0.9145], ["B", 0.1138, 0.1653, 0.723], ["O", 0.3066, 0.654, 0.9593], ["O", 0.7951, 0.6288, 0.9624], ["O", 0.8713, 0.1618, 0.696], ["Hf", 0.6761, 0.283, 0.8731], ["O", 0.9406, 0.9111, 0.785], ["O", 0.8107, 0.6253, 0.641], ["O", 0.6219, 0.9663, 0.6973], ["O", 0.3002, 0.7813, 0.6958], ["Hf", 0.01, 0.5282, 0.8736], ["O", 0.1618, 0.8333, 0.6469], ["Hf", 0.1676, 0.1788, 0.9367], ["O", 0.8229, 0.0345, 0.8247], ["O", 0.3407, 0.841, 0.7643], ["O", 0.6977, 0.5363, 0.9093], ["O", 0.8196, 0.8214, 0.9118], ["O", 0.2747, 0.8073, 0.8276], ["O", 0.1773, 0.9484, 0.8218], ["O", 0.7174, 0.5485, 0.6943], ["Hf", 0.1839, 0.0072, 0.6686], ["O", 0.5352, 0.9956, 0.6458], ["B", 0.9431, 0.2304, 0.772], ["O", 0.5143, 0.787, 0.8048], ["Hf", 0.1573, 0.6259, 0.6693], ["O", 0.1434, 0.1665, 0.6941], ["O", 0.1622, 0.3415, 0.6396], ["Hf", 0.1836, 0.3823, 0.8714], ["O", 0.4865, 0.5272, 0.9615], ["Hf", 0.2136, 0.3517, 0.7794], ["O", 0.4445, 0.3891, 0.7066], ["O", 0.3544, 0.0735, 0.6969], ["Hf", 0.6645, 0.9871, 0.7963], ["Hf", 0.4987, 0.8042, 0.67], ["O", 0.8107, 0.1288, 0.7646], ["O", 0.9797, 0.5485, 0.6959], ["Hf", 0.8346, 0.5005, 0.9365], ["Hf", 0.8121, 0.4919, 0.6671], ["O", 0.0027, 0.0326, 0.9611], ["O", 0.6143, 0.8827, 0.7561], ["O", 0.9842, 0.1126, 0.9071], ["O", 0.5337, 0.3369, 0.8648], ["O", 0.7913, 0.339, 0.9103], ["O", 0.5033, 0.0204, 0.9623], ["O", 0.1651, 0.4607, 0.688], ["O", 0.4977, 0.6071, 0.9091], ["O", 0.2439, 0.5722, 0.7408], ["O", 0.6988, 0.3126, 0.6432], ["Hf", 0.2699, 0.9082, 0.7261], ["Hf", 0.3218, 0.5102, 0.934], ["O", 0.2393, 0.2093, 0.7986], ["O", 0.8505, 0.1704, 0.6415], ["O", 0.8113, 0.1419, 0.9597], ["O", 0.1648, 0.5406, 0.8498], ["Hf", 0.5135, 0.9444, 0.8874], ["Hf", 0.7766, 0.997, 0.7268], ["O", 0.3794, 0.5047, 0.854], ["O", 0.6904, 0.1129, 0.8623], ["O", 0.0938, 0.8943, 0.7067]]}, "definitions": "The barrier for holes is the channel's valence edge less the insulator's, and that for electrons is the insulator's conduction edge less the channel's. By our own rule, the glass's valence edge passes over one filled level for every 20 anions, which in oxides usually puts it 0.2 to 0.7 eV under the highest, and with nitrogen can put it further. Its conduction edge passes over up to as many empty levels that are spread over fewer than ten atoms.", "run_times": ["r²SCAN and HSE06 on the channel's crystal (4 atoms): 11 s on 16 vCPUs (Intel Xeon).", "melt, quench and vibrations of the glass with PET-MAD, 6 runs (103 atoms): 1,745 to 2,161 s each on 4 vCPUs (AMD EPYC).", "r²SCAN relaxation of the glass in the DFT code, 6 runs (103 atoms): 133 to 695 s each on 16 vCPUs (AMD EPYC, Intel Xeon).", "levels of the glass in the DFT code, once with HSE06 and twice with dielectric-dependent PBE0, 6 runs (103 atoms): 471 to 980 s each on 16 vCPUs (AMD EPYC).", "melt and quench of the insulator on the channel with PET-MAD, 10 runs (286 atoms): 1,378 to 2,727 s each on 16 vCPUs (AMD EPYC, Intel Xeon).", "r²SCAN relaxation of the stack in the DFT code, 10 runs (376 atoms): 336 to 963 s each on 16 vCPUs (AMD EPYC, Intel Xeon)."]}